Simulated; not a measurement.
{"formula": "K6AuH2F3", "space_group": "C2/m", "property": "effective masses", "method": {"name": "r²SCAN without spin–orbit coupling or phonons, as the bare bands' conductivity masses, averaged over each edge's carriers at 300 K", "program": "The DFT code and BoltzTraP2 26.3.1", "known_error": "We have no test on bands as narrow as its holes', whose masses depend strongly on the functional, and whose real carriers often hop as small polarons, while in our tests the electrons' masses of 12 semiconductors were 8% off HSE06's."}, "notes": ["A carrier's mass is the harmonic mean over directions.", "The distance to the next band is the least at one k-point, among the states within 0.1 eV of the edge.", "Spin–orbit coupling on its heavy atoms can change the masses markedly.", "Values are capped at 50 mₑ. A heavier mass is only rough, and the interpolation's noise can make it far too light.", "Coordinates of k are in the reciprocal axes of the conventional cell.", "The remaining notes are on the crystal's structure and ground state.", "In our tests on compounds of Rh, Ir, Pd, Pt or Au with oxygen or a halogen, the gap in r²SCAN was typically 30 to 50% narrower than HSE06's, which may itself be too wide."], "caution": "Some of these results are doubtful; see the notes after them.", "structure": {"cell": {"a": 17.679, "b": 3.961, "c": 8.143, "beta": 104.29}, "sites": [["K", "4i", 0.1655, 0, 0.5858], ["K", "4i", 0.1801, 0, 0.0828], ["K", "4i", 0.4916, 0, 0.2882], ["Au", "2a", 0, 0, 0], ["H", "4i", 0.3302, 0, 0.6611], ["F", "2c", 0, 0, 0.5], ["F", "4i", 0.3322, 0, 0.1764]], "relaxed_in": "r²SCAN", "starting_structure": "a calculated one from the Alexandria database"}, "values": {"electron_mass_mₑ": 0.61, "electron_masses_by_direction_mₑ": {"at 24° from [10−1]": 0.48, "along b": 0.66, "at 18° from [101]": 0.73}, "electron_density_of_states_mass_mₑ": 0.6, "effective_density_of_conduction_states_at_300_K_per_cm3": 1.2e+19, "conduction_bottom_at": "zone-boundary point k = (1, 0, −0.5)", "distance_to_the_next_conduction_band_eV": 0.74, "hole_mass_mₑ": 3.6, "hole_masses_by_direction_mₑ": {"along b": 2.1, "at 22° from [101]": 2.8, "at 19° from [10−1]": "over 50"}, "hole_density_of_states_mass_mₑ": 10, "effective_density_of_valence_states_at_300_K_per_cm3": 8.1e+20, "valence_top_at": "near k = (0, 0.36, 0.5)", "distance_to_the_next_valence_band_eV": 0.01}, "ground_state": {"method": "r²SCAN", "program": "dft", "energy_above_hull_meV_per_atom": 70, "magnetic_order": "none"}, "notes_on_the_results": {"notes": ["The valence band comes within 0.02 eV of its top at a point near k = (1, 0.36, 0) too.", "Holes, whose edge lies at a point near k = (0, 0.36, 0.5): 2.08 mₑ along b, 2.80 at 22° from [101] and over 280 at 19° from [10−1], with a harmonic mean of 3.57. Their band comes within 0.02 eV of that edge at a point near k = (1, 0.36, 0). Their density-of-states mass, with all bands and valleys, is 10.1 mₑ. At the edge's own wavevector, the next band lies 0.34 eV lower. Among the states within 0.1 eV of the edge, that vertical distance falls to about 0.01 eV.", "HSE06 puts the valence top at zone-boundary point k = (0.5, 0.5, −0.5), so the holes' masses may differ from these."]}, "run_times": {"this_property": ["r²SCAN single point with band energies, 6 runs (12 atoms, 36 k-points): from 8 s (bands at 125 k-points) to 20 s (bands at 320 k-points) on 16 vCPUs (Intel Xeon), summing to 91 s.", "r²SCAN single point with band energies (12 atoms, 36 k-points, bands at 1 k-point): 10 s on 4 vCPUs (Intel Xeon).", "BoltzTraP2, band interpolation and Boltzmann transport (12 atoms, 4 bands, 707 irreducible k-points): 24 s on 4 vCPUs (Intel Xeon).", "Together these used 27 vCPU-minutes."]}}